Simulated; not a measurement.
{"formula": "Rb2Pd(IO3)6", "space_group": "R-3", "property": "relaxed structure and formation energy", "method": {"name": "r²SCAN", "program": "our DFT code", "known_error": "On oxides and halides in our tests, it missed measured formation enthalpies by 0.07 eV per atom and volumes by 1% on average. Its competing phases and elements may have used any of our builds. Put on one zero, their energies agreed within 0.13 meV per atom in nine of ten, but about one magnetic run in fifty ended in another state."}, "notes": ["A learned potential took the relaxation's first steps, and DFT finished it. No distortion of lower symmetry was looked for, except any that an order of spins or orbitals brings, so the crystal may be unstable against one.", "The values with spin–orbit coupling rest on a further run, with no atom moved. All the others leave it out. In our tests on six compounds, our DFT code and VASP differed by 0.01 eV per atom on average in the coupling's effect on the formation energy.", "The hull is built from a list of measured and predicted phases of these elements, in the same method. Most of those were relaxed by a learned potential and then loosely by DFT, which in a few left the potential's cell as it was.", "In our tests the cohesive energies of 22 transition metals missed by 0.4 eV per atom on average, and a compound carries its elements' errors in proportion.", "A label such as O1 counts that element's sites, in the structure's order.", "The formation energy is relative to bcc Rb, fcc Pd (ferromagnetic in r²SCAN, unlike the real metal; the moments lower that metal by about 10 meV per Pd atom), solid I₂ and O₂ molecules.", "Our list of phases has no other structure of this formula, so none was compared.", "In our tests on compounds of Rh, Ir, Pd, Pt or Au with oxygen or a halogen, the gap in r²SCAN was typically 30 to 50% narrower than HSE06's, which may itself be too wide."], "structure": {"cell": {"a": 11.429, "c": 11.481}, "sites": [["Rb", "6c", 0, 0, 0.3318], ["Pd", "3a", 0, 0, 0], ["I", "18f", 0.0233, 0.4137, 0.7735], ["O", "18f", 0.0474, 0.5711, 0.3624], ["O", "18f", 0.0618, 0.535, 0.124], ["O", "18f", 0.0747, 0.915, 0.1059]], "relaxed_in": "r²SCAN", "before_relaxation": {"source": "a guess, made by putting other elements into another crystal's structure, and relaxing or resizing it with learned potentials", "space_group": "R-3", "cell": {"a": 11.352, "c": 11.473}, "sites": [["Rb", "6c", 0, 0, 0.3308], ["Pd", "3a", 0, 0, 0], ["I", "18f", 0.0223, 0.4138, 0.7738], ["O", "18f", 0.049, 0.5708, 0.3637], ["O", "18f", 0.0634, 0.5332, 0.1222], ["O", "18f", 0.07, 0.9092, 0.1056]]}}, "values": {"formation_energy_eV_per_atom": -0.575, "energy_above_hull_meV_per_atom": 0, "cohesive_energy_eV_per_atom": 2.95, "band_gap_eV": 2.25, "gap_is_direct": true, "least_direct_gap_eV": 2.25, "density_g_per_cm3": 5.09, "volume_Å3_per_atom": 16.03, "magnetic_order": "none", "formation_energy_with_spin_orbit_eV_per_atom": -0.562, "band_gap_with_spin_orbit_eV": 2.24, "least_direct_gap_with_spin_orbit_eV": 2.24, "dimensions_of_bonding": 3, "is_polar": false, "nearest_neighbours_Å": {"I–O": 1.8, "Pd–O": 1.99, "Rb–O": 2.9}, "neighbours": {"Rb": "9 O (3 at 2.90, 3 at 3.04 and 3 at 3.05 Å) [3 more O at 3.62 Å]", "Pd": "6 O at 1.99 Å [PdO₆ octahedron, angles 87 to 93°]", "I": "3 O (1 at 1.80, 1 at 1.81 and 1 at 1.90 Å) [IO₃ trigonal pyramid]", "O1": "1 I at 1.81 Å and 1 Rb at 2.90 Å", "O2": "1 I at 1.80 Å and 1 Rb at 3.05 Å", "O3": "1 I at 1.90 Å, 1 Pd at 1.99 Å (I–O–Pd 127°) and 1 Rb at 3.04 Å"}, "shortest_distances_of_other_pairs_Å": {"Rb–Pd": 3.81, "Rb–Rb": 3.86}, "lowest_mixture_of_other_formulas": [{"formula": "I2O5", "space_group": "P2_1/c", "share_of_atoms": 0.518, "formation_energy_eV_per_atom": -0.221, "structure_is_from": "the Materials Project"}, {"formula": "RbIO3", "space_group": "R3m", "share_of_atoms": 0.37, "formation_energy_eV_per_atom": -1.006, "structure_is_from": "the Materials Project"}, {"formula": "PdO2", "space_group": "Pnnm", "share_of_atoms": 0.111, "formation_energy_eV_per_atom": -0.449, "structure_is_by_analogy": true}], "energy_above_that_mixture_meV_per_atom": -37}, "notes_on_the_results": {"notes": ["Through its 6 O, Pd shares corners with 6 I. Through its 3 O, I shares a corner with 1 Pd. That count leaves out Rb.", "The relaxed crystal is itself among the listed phases, one built by analogy with a form of Rb₂InI₆O₁₈.", "No moments survive from a start with parallel spins.", "The band gap is direct, at the zone-boundary point k = (0.5, 0.5, 0). Here k is in the reciprocal axes of the conventional cell."]}, "run_times": {"relaxation_and_ground_state": ["The learned potential PET-MAD, first guess at the structure, which DFT may not use (27 atoms): 19 s on 4 vCPUs (Intel Xeon).", "Our DFT code, r²SCAN single point, 2 runs (27 atoms, 3×3×3 k-mesh): 20 s and 39 s (spin-polarised) on 4 vCPUs (Intel Xeon).", "Our DFT code, r²SCAN single point (27 atoms, 100 k-points): 24 s on 16 vCPUs (Intel Xeon).", "Our DFT code, r²SCAN relaxation (27 atoms, 3×3×3 k-mesh, 7 steps): 16 s on 16 vCPUs (Intel Xeon).", "Our DFT code, r²SCAN single point with band energies, 2 runs (27 atoms, 3×3×3 k-mesh): 8 s (bands at 13 k-points) and 13 s (bands at 28 k-points) on 16 vCPUs (Intel Xeon).", "Our DFT code, r²SCAN+SOC single point with band energies (27 atoms, 3×3×3 k-mesh, bands at 10 k-points): 36 s on 16 vCPUs (Intel Xeon).", "Together these used 31 vCPU-minutes."]}}